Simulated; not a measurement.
{"material": "amorphous SiO₂/largely crystalline HfO₂ with an oxide layer of 50% Li and 50% Sn, at 3.6×10¹⁴ cations/cm²", "family": "thinner and thicker dipole layers between amorphous silica and largely crystalline hafnia", "design": {"dopant": "Sn", "codopant": "Li", "share": 50, "cations": 4}, "added_cations_1e14_per_cm2": {"Li": 1.81, "Sn": 1.81}, "method": "Learned potentials made this structure. NEP89 quenched the two films, and PET-MAD relaxed them, and then, with every mass set to 25 u, melted the middle of the stack at 5000 K, held it at 3200 K for 4.5 ps, cooled it to 1400 K in 9 ps and then to 100 K, and relaxed it. r²SCAN at 500 eV (PAW, Γ point, dipole correction) then relaxed it for up to 12 steps, towards 0.12 eV/Å. Atoms tagged 0 stayed where the potentials put them, and those tagged 2 moved as one body. The undoped stacks' and crystalline oxides' values were calculated beforehand in the DFT code, with the same PAW files. A threshold shift is the vacuum step of a blank, which is the same stack with a layer of HfO₂, less this stack's. The blank's layer has as many cations as this one. What HSE06 adds to the blank is taken from a blank with eight. No cell was tested for whether bonds still join the silica to the hafnia.", "check_against_measurements": "At this dose the method failed its check. With La, Al and Y, mean shifts from the blank were 0.165 V off, where predicting no shift gives 0.166, though the three came out in the measured order. From the stack with no layer, which wasn't the check's zero, they were 0.05 V off. The measured values were interpolated or scaled from other doses, and the other elements and quantities are unchecked at this one. No measured shift was compared for Li. No measured shift was compared for Sn.", "limits": "There is no silicon channel, gate metal or fixed charge, and the layer was put at the interface by hand. The potentials have no explicit long-range electrostatics. PET-MAD's energies favour large dipoles more than r²SCAN's do, so it probably exaggerates differences between layers. The slab's free faces can set its gap. The melt's height is fixed by an assumed volume for each oxide, which the added thickness mostly repeats.", "note": "This is one small glass. Its step scatters from glass to glass by 0.6 to 1.2 V, depending on the layer, so only the mean of many is a prediction. A state's shares are as the DFT code divides it among the atoms, and another division would give other shares.", "zero_of_the_shifts": "The blank only adds HfO₂ to HfO₂, which should shift nothing, yet its vacuum step lies 0.21 ± 0.05 V from that of the stack with no layer, for an unknown cause. So the zero of these shifts is unsure by about that much, and those from the blank were mostly more negative than the measured ones.", "threshold_shift_of_all_cells_V": {"mean": -0.306, "standard_error": 0.077, "cells": 124, "mean_from_the_stack_with_no_layer": -0.094}, "r2SCAN": {"vacuum_step_hafnia_less_silica_eV": -1.54, "slab_gap_eV": 3.516, "highest_filled_state_shares": {"O": 0.96, "Si": 0.0, "Hf": 0.04, "Li": 0.0, "Sn": 0.0}, "lowest_empty_state_shares": {"O": 0.57, "Si": 0.01, "Hf": 0.11, "Li": 0.02, "Sn": 0.29}, "threshold_shift_V": -0.162, "largest_force_left_eV_per_angstrom": 0.645, "dopants": {"Li": {"effective_coordination_number": 2.78, "oxygen_bond_angstrom": 1.98, "share_of_its_oxygens_on_Si": 0.67, "share_of_its_oxygens_on_Hf": 1.0}, "Sn": {"effective_coordination_number": 4.89, "oxygen_bond_angstrom": 2.012, "share_of_its_oxygens_on_Si": 0.5, "share_of_its_oxygens_on_Hf": 0.6}}, "Si_O_Si_bridges": 40, "oxygens_on_one_Si": 16, "O_O_bonds": 0}, "structure_from_the_learned_potentials": {"cell_angstrom": [10.5, 10.5, 27.0], "elements": "O Si Si O O Si Si O O Si O O Si O O O O O Si O O O O O O O O O Si O O Si O O O Si Si O O O Si O O O Si O O Si O O Si Si Si O Si O O O O Si O O Si Si Si O Si Si O O O O O O Hf O Hf Hf O O O O Hf Hf O Hf O O O O O O Hf Hf O O Hf Hf O O Hf O O Hf Hf O O O O Hf Hf O O Hf O O Hf O O O O O Hf O O Hf O Hf O Hf O O O O Hf O O O Hf O O O O Hf Li O Sn O O Li O O Sn", "tags": "011101000001011010001111010101010000000011110111101000111001010111011001112211222121221112221211221122122221111211211122121212111222221211221121111111111", "positions_angstrom": [[0.079, 10.281, 7.455], [5.873, 5.049, 14.97], [7.274, 5.57, 10.599], [0.898, 3.663, 9.616], [1.404, 2.57, 7.251], [6.716, 3.169, 8.949], [5.028, 10.358, 6.819], [2.867, 2.865, 5.141], [10.083, 4.404, 7.475], [9.795, 4.608, 5.863], [2.537, 8.238, 8.223], [7.901, 2.586, 9.936], [1.362, 2.436, 5.63], [0.777, 0.399, 11.87], [4.489, 0.049, 10.69], [9.0, 10.304, 5.296], [8.098, 6.947, 10.322], [5.268, 10.115, 8.398], [1.043, 3.939, 8.051], [8.203, 4.44, 5.512], [8.695, 9.143, 8.96], [5.867, 6.033, 11.253], [8.077, 4.557, 11.585], [0.757, 9.165, 9.779], [4.459, 1.349, 6.516], [1.985, 5.988, 16.094], [0.972, 0.906, 5.239], [4.913, 7.959, 9.672], [0.024, 10.211, 5.818], [1.761, 6.077, 13.027], [4.045, 9.175, 6.286], [4.398, 1.678, 10.707], [6.815, 3.069, 7.295], [0.403, 8.743, 5.296], [2.076, 5.134, 7.656], [9.358, 0.05, 8.507], [3.682, 5.298, 7.878], [0.218, 3.483, 5.103], [10.279, 6.094, 5.413], [7.656, 1.917, 5.176], [4.591, 6.59, 10.452], [2.834, 2.147, 10.711], [7.58, 1.999, 12.538], [9.957, 2.668, 11.95], [0.621, 7.326, 6.036], [4.008, 5.458, 9.454], [4.765, 2.055, 12.257], [5.385, 9.485, 9.863], [6.805, 9.338, 10.65], [2.228, 7.192, 5.826], [0.391, 9.419, 11.353], [4.264, 2.882, 5.987], [7.805, 0.562, 6.041], [8.265, 0.832, 7.586], [9.59, 8.877, 14.807], [5.351, 2.442, 9.596], [6.841, 4.782, 9.235], [6.435, 10.212, 6.037], [4.238, 3.925, 7.244], [1.895, 6.94, 11.656], [4.31, 6.599, 7.124], [1.267, 6.71, 10.145], [3.308, 7.849, 6.835], [8.353, 2.932, 11.487], [1.132, 7.837, 8.91], [9.901, 0.978, 9.667], [7.058, 3.302, 5.724], [8.212, 8.569, 10.39], [3.504, 6.998, 11.549], [5.545, 3.432, 5.108], [0.199, 7.421, 7.621], [8.251, 8.028, 14.49], [9.484, 9.176, 16.406], [9.059, 7.364, 18.268], [4.143, 3.817, 20.371], [0.261, 3.82, 21.846], [8.44, 3.669, 16.491], [6.203, 8.348, 14.601], [5.558, 5.572, 19.889], [3.029, 5.567, 20.083], [2.703, 0.316, 21.894], [6.904, 2.412, 16.971], [6.807, 2.066, 21.472], [3.487, 5.377, 17.468], [8.28, 5.568, 20.084], [6.808, 9.066, 21.472], [7.152, 5.13, 15.983], [1.615, 0.511, 18.449], [5.914, 3.603, 14.256], [7.952, 7.316, 21.896], [5.512, 3.82, 21.844], [5.556, 2.07, 19.886], [0.323, 5.823, 17.64], [1.558, 9.065, 21.473], [0.47, 8.047, 14.704], [1.741, 4.37, 17.988], [1.557, 5.566, 21.474], [4.144, 7.318, 20.373], [0.606, 1.483, 16.078], [2.412, 9.678, 16.308], [1.557, 2.066, 21.472], [0.262, 0.32, 21.845], [1.908, 1.878, 13.861], [9.395, 3.817, 20.372], [9.394, 7.319, 20.372], [0.261, 7.322, 21.848], [0.307, 2.071, 19.888], [1.222, 7.606, 17.872], [9.697, 5.356, 16.144], [2.211, 7.208, 14.65], [10.352, 1.633, 13.962], [3.03, 9.066, 20.084], [1.379, 8.408, 12.164], [6.002, 1.653, 13.734], [7.953, 0.316, 21.894], [9.713, 3.616, 18.119], [0.665, 9.487, 17.767], [4.688, 1.242, 15.448], [2.702, 7.314, 21.896], [3.029, 2.069, 20.083], [9.705, 10.302, 14.068], [8.279, 9.068, 20.084], [8.062, 8.979, 17.874], [2.703, 3.816, 21.897], [4.127, 8.137, 15.164], [9.393, 0.318, 20.371], [4.524, 0.199, 18.13], [5.06, 2.072, 17.525], [9.276, 0.014, 18.322], [4.143, 0.318, 20.371], [5.511, 0.321, 21.845], [0.308, 5.572, 19.889], [8.28, 2.068, 20.082], [5.511, 7.32, 21.847], [4.248, 8.964, 17.107], [0.308, 9.07, 19.888], [4.482, 3.856, 18.289], [4.057, 7.268, 18.105], [6.808, 5.566, 21.473], [5.558, 9.07, 19.889], [4.486, 5.162, 15.808], [2.968, 2.352, 17.004], [7.953, 3.816, 21.896], [1.08, 2.364, 17.919], [3.051, 2.742, 12.673], [9.325, 8.974, 11.513], [2.638, 1.081, 15.543], [6.165, 10.094, 13.761], [6.038, 6.402, 14.069], [8.478, 6.192, 15.039], [9.076, 2.782, 14.868], [6.34, 8.824, 16.64], [0.834, 1.95, 10.564]]}, "structure_after_r2SCAN": {"cell_angstrom": [10.5, 10.5, 27.0], "elements": "O Si Si O O Si Si O O Si O O Si O O O O O Si O O O O O O O O O Si O O Si O O O Si Si O O O Si O O O Si O O Si O O Si Si Si O Si O O O O Si O O Si Si Si O Si Si O O O O O O Hf O Hf Hf O O O O Hf Hf O Hf O O O O O O Hf Hf O O Hf Hf O O Hf O O Hf Hf O O O O Hf Hf O O Hf O O Hf O O O O O Hf O O Hf O Hf O Hf O O O O Hf O O O Hf O O O O Hf Li O Sn O O Li O O Sn", "tags": "011101000001011010001111010101010000000011110111101000111001010111011001112211222121221112221211221122122221111211211122121212111222221211221121111111111", "positions_angstrom": [[0.079, 10.281, 7.455], [4.936, 5.885, 14.481], [7.195, 5.712, 10.431], [0.808, 3.723, 9.624], [1.404, 2.57, 7.251], [6.573, 3.256, 8.896], [5.028, 10.358, 6.819], [2.867, 2.865, 5.141], [10.083, 4.404, 7.475], [9.795, 4.608, 5.863], [2.537, 8.238, 8.223], [7.683, 2.624, 9.928], [1.362, 2.436, 5.63], [0.772, 0.44, 11.849], [4.615, 0.276, 10.75], [9.0, 10.304, 5.296], [8.1, 7.012, 10.171], [5.268, 10.115, 8.398], [1.043, 3.939, 8.051], [8.203, 4.44, 5.512], [8.676, 9.157, 8.919], [5.84, 6.207, 11.15], [8.007, 4.755, 11.436], [0.744, 9.219, 9.729], [4.459, 1.349, 6.516], [1.124, 6.82, 15.853], [0.972, 0.906, 5.239], [4.497, 8.185, 10.082], [0.024, 10.211, 5.818], [1.25, 6.303, 13.016], [4.045, 9.175, 6.286], [4.216, 1.848, 10.592], [6.815, 3.069, 7.295], [0.403, 8.743, 5.296], [2.076, 5.134, 7.656], [9.358, 0.05, 8.507], [3.682, 5.298, 7.878], [0.218, 3.483, 5.103], [10.279, 6.094, 5.413], [7.656, 1.917, 5.176], [4.433, 6.647, 10.536], [2.673, 1.971, 10.196], [7.286, 2.563, 12.676], [9.682, 2.791, 11.791], [0.621, 7.326, 6.036], [4.015, 5.55, 9.424], [4.389, 2.515, 12.073], [5.297, 9.582, 9.928], [6.751, 9.289, 10.617], [2.228, 7.192, 5.826], [0.408, 9.49, 11.297], [4.264, 2.882, 5.987], [7.805, 0.562, 6.041], [8.265, 0.832, 7.586], [9.014, 9.549, 14.458], [5.184, 2.609, 9.49], [6.753, 4.875, 9.112], [6.435, 10.212, 6.037], [4.238, 3.925, 7.244], [1.73, 6.908, 11.617], [4.31, 6.599, 7.124], [1.152, 6.76, 10.104], [3.308, 7.849, 6.835], [8.109, 3.133, 11.406], [1.11, 7.885, 8.882], [9.839, 1.001, 9.673], [7.058, 3.302, 5.724], [8.201, 8.611, 10.346], [3.272, 6.489, 11.62], [5.545, 3.432, 5.108], [0.199, 7.421, 7.621], [7.621, 8.744, 14.182], [8.948, 9.828, 16.078], [8.343, 8.159, 17.939], [3.384, 4.676, 20.006], [-0.498, 4.679, 21.481], [7.658, 4.579, 16.179], [5.569, 9.11, 14.306], [4.799, 6.431, 19.523], [2.27, 6.426, 19.718], [1.944, 1.175, 21.529], [6.073, 3.17, 16.258], [6.047, 2.925, 21.107], [2.685, 6.241, 17.153], [7.521, 6.427, 19.719], [6.048, 9.925, 21.107], [6.266, 5.857, 15.431], [0.931, 1.353, 18.166], [4.725, 4.424, 13.772], [7.193, 8.175, 21.53], [4.753, 4.679, 21.478], [4.797, 2.929, 19.521], [-0.461, 6.662, 17.322], [0.799, 9.924, 21.108], [-0.08, 8.77, 14.215], [0.996, 5.167, 17.694], [0.798, 6.425, 21.109], [3.385, 8.177, 20.008], [-0.057, 2.158, 15.819], [1.743, 10.448, 16.054], [0.798, 2.925, 21.107], [-0.498, 1.179, 21.48], [1.286, 2.66, 13.548], [8.636, 4.676, 20.007], [8.634, 8.178, 20.007], [-0.498, 8.181, 21.483], [-0.452, 2.93, 19.523], [0.529, 8.388, 17.667], [8.798, 6.28, 15.868], [1.649, 7.834, 14.323], [9.665, 2.378, 13.864], [2.271, 9.925, 19.719], [1.528, 8.497, 12.04], [5.482, 2.388, 13.703], [7.194, 1.175, 21.529], [8.946, 4.463, 17.78], [0.036, 10.286, 17.463], [3.98, 1.916, 15.157], [1.943, 8.173, 21.531], [2.27, 2.928, 19.718], [9.066, 11.023, 13.825], [7.52, 9.927, 19.718], [7.435, 9.796, 17.467], [1.944, 4.675, 21.532], [3.496, 8.965, 14.89], [8.634, 1.177, 20.005], [3.815, 1.062, 17.798], [4.304, 2.91, 17.149], [8.584, 0.857, 17.924], [3.383, 1.177, 20.006], [4.752, 1.18, 21.479], [-0.451, 6.431, 19.524], [7.52, 2.927, 19.717], [4.752, 8.179, 21.482], [3.617, 9.791, 16.788], [-0.451, 9.929, 19.523], [3.77, 4.732, 17.876], [3.347, 8.106, 17.763], [6.049, 6.425, 21.108], [4.799, 9.929, 19.524], [3.568, 6.193, 15.352], [2.262, 3.163, 16.61], [7.194, 4.675, 21.531], [0.38, 3.177, 17.597], [3.037, 3.935, 12.939], [9.344, 8.988, 11.468], [1.952, 1.795, 15.203], [5.596, 10.89, 13.586], [5.22, 7.237, 13.592], [7.683, 6.879, 14.52], [8.533, 3.724, 14.713], [5.701, 9.624, 16.335], [0.737, 2.014, 10.606]]}, "run_times": ["melt and quench of 2 cells with the learned potential PET-MAD, 64 runs (153 atoms): 2,410 to 6,810 s each on 4 vCPUs (AMD EPYC, Intel Xeon).", "r²SCAN relaxation, 128 runs (153 atoms): 100 to 807 s each on 16 vCPUs (AMD EPYC, Intel Xeon).", "HSE06 single point, 4 runs (153 atoms): 536 to 932 s each on 16 vCPUs (AMD EPYC, Intel Xeon)."]}